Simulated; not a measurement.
{"formula": "Rh2Pd2Pt", "space_group": "Cmcm", "property": "band gap", "method": {"name": "HSE06, without phonons or spin–orbit coupling", "program": "dft", "known_error": "In our tests HSE06 closed several narrow gaps, of up to 0.3 eV, and an optical one of 0.75 eV. A zero can also be false where the real crystal has a lower symmetry."}, "values": {"band_gap_eV": 0.0, "band_gap_with_spin_orbit_eV": null}, "structure": {"cell": {"a": 3.864, "b": 19.467, "c": 3.858}, "sites": [["Rh", "4c", 0, 0.1548, 0.25], ["Rh", "4c", 0, 0.7502, 0.25], ["Pd", "4c", 0, 0.5517, 0.25], ["Pd", "4c", 0, 0.9479, 0.25], ["Pt", "4c", 0, 0.3465, 0.25]], "relaxed_in": "r²SCAN", "starting_structure": "a calculated one from the Alexandria database"}, "ground_state": {"method": "r²SCAN", "program": "dft", "energy_above_hull_meV_per_atom": 17, "band_gap_eV": 0.0, "band_gap_with_spin_orbit_eV": 0.0, "magnetic_order": "none"}, "notes_on_the_results": {"notes": ["HSE06 with spin–orbit coupling wasn't run, since so plain a metal would have no gap with it either."]}, "run_times": {"this_property": ["HSE06 single point with band energies (10 atoms, 100 k-points, bands at 10 k-points): 31 s on 16 vCPUs (AMD EPYC)."]}}